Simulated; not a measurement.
{"material": "R-3m PdCoO₂(01-12) on P-6m2 TaN(10-10)", "family": "joints between two conductors", "design": {"substrate": "TaN P-6m2", "film": "PdCoO2", "fit": 1}, "method": "One abrupt interface between two stoichiometric slabs in vacuum, at 0 K, with the film strained to the substrate. Indices are on the axes of each space group's standard setting. Each crystal was relaxed beforehand in r²SCAN+rVV10 in VASP. The learned potential PET-MAD ranked its faces and endings, and with D3 chose the arrangement, and but for magnetic metals and some other magnets set the film's thinning and inner displacements and each slab's far face, which DFT holds as they are. r²SCAN+rVV10 in our DFT code (PAW, 480 eV, dipole correction) relaxed up to 6 Å on each side of the interface, and the same atoms of each slab alone, for up to three pairs of endings. The values are those of the pair with the highest work of separation less the cost of its two cuts, which is the potential's less what the bare slabs gain in DFT.", "check_against_measurements": {"summary": "The works were compared with published values for 30 pairs. The 6 pairs of solid elements, whose values rest on estimated surface energies, were 0.27 J/m² off (root mean square), but the 24 of a metal on a carbide, nitride or boride, mostly measured as liquid drops and then raised by 28% (the median by which the solid metals' calculated surface energies exceed their liquids' measured surface tensions), were 1.3 J/m² too high on average, and their differences hardly beat predicting none (1.15 against 1.26 J/m²). The work functions of 41 faces, nearly all of elements, were 0.31 eV off, and 0.11 eV too low on average. Works between other compounds, and the distance, are unchecked. About a fifth of the library was added after this comparison: most of its magnets, ordered alloys and semimetals, every crystal of over 24 atoms, and those with Pr, Nd or a noble gas.", "properties": {"work of separation": {"bar": "missed, with an error in a change of 1.18 J/m², against a bar of 0.45 and 1.44 for predicting no change", "least_change_taken_as_resolved": "1.45 J/m²"}, "contact potential": {"bar": "missed, with an error in a change of 0.41 eV, against a bar of 0.30 and 0.82 for predicting no change", "least_change_taken_as_resolved": "0.45 eV"}}}, "warnings": ["Nothing tests how far the two crystals would react in time, or whether this interface could be grown. Other faces, endings or oxygen contents can give very different values."], "substrate": {"formula": "TaN", "space_group": "P-6m2", "lattice_lengths_A": [2.931, 2.931, 2.881], "face": "(10-10)", "cells_in_the_ending": 1, "outer_planes_before_relaxing": "N, Ta at 0.8 Å, N at 2.5 Å", "on_the_relaxed_bare_face": "each element's outermost atom lies at a depth of 0.0 Å for N and 0.6 Å for Ta", "bare_work_function_eV": 5.47}, "film": {"formula": "PdCoO2", "space_group": "R-3m", "lattice_lengths_A": [2.817, 2.817, 17.74], "face": "(01-12)", "cells_in_the_ending": 1, "outer_planes_before_relaxing": "O, PdCo at 0.5 Å, O at 1.1 Å, O at 2.4 Å", "on_the_relaxed_bare_face": "each element's outermost atom lies at a depth of 0.0 Å for O, 0.6 Å for Co and 0.6 Å for Pd", "note": "The lattice lengths are the unstrained crystal's, and the bare levels the strained film's.", "bare_work_function_eV": 5.18}, "fit": "1 cell of PdCoO₂(01-12) on 2 of TaN(10-10), with [2-1-10] along [0001], in 16.9 Å² and 40 atoms; the film is strained by +2.3% and −4.4% in the plane and +1.6% along its normal", "values": {"work_of_separation_J_per_m2": 2.65, "shortest_distance_across_A": 1.99, "contact_potential_eV": -0.29}, "standard_errors": {}, "definitions": {"work_of_separation_J_per_m2": "The energy to part the interface into two relaxed slabs, with the film still strained.", "shortest_distance_across_A": "The shortest distance between an atom of the substrate and one of the film.", "contact_potential_eV": "The film's work function less the substrate's, on the bare faces that join."}, "search": ["the learned potential PET-MAD, with D3's dispersion, relaxed 32 placings, and has a work of separation of 2.48 J/m² for this one", "TaN ends, before relaxing and in one cell of its face, in N, Ta at 0.8 Å, N at 2.5 Å", "PdCoO₂ ends, before relaxing and in one cell of its face, in O, PdCo at 0.5 Å, O at 1.1 Å, O at 2.4 Å"], "other_endings": [], "bonding": "shortest distance across 1.99 Å (Co–N, the film's atom first); contacts within 1.17 times their covalent radii and 0.7 Å of both atoms' shortest: Co–N 5.9 per nm² at 1.99 Å, O–Ta 5.9 per nm² at 2.12 Å, Pd–Ta 5.9 per nm² at 3.07 Å", "structure": {"cell_A": [[2.881, 0.0, 0.0], [0.0, 5.861, 0.0], [0.0, 0.0, 38.4]], "symbols": "Ta N Ta N Ta N Ta N Ta N Ta N Ta N Ta N Ta N Ta N O Co Pd O O Co Pd O O Co Pd O O Co Pd O O Co Pd O", "substrate_atoms": 20, "positions_from_the_learned_potential_A": [[0.0, 2.93, 7.68], [1.44, 1.47, 8.52], [0.0, 1.47, 10.2], [1.44, 5.86, 11.05], [0.0, 2.93, 12.74], [1.44, 1.47, 13.58], [0.0, 1.46, 15.28], [1.44, 0.01, 16.13], [0.0, 0.0, 17.92], [1.44, 1.54, 18.56], [0.0, 0.0, 7.68], [1.44, 4.4, 8.52], [0.0, 4.4, 10.2], [1.44, 2.93, 11.05], [0.0, 5.86, 12.74], [1.44, 4.4, 13.58], [0.0, 4.4, 15.28], [1.44, 2.92, 16.09], [0.0, 2.96, 17.83], [1.44, 4.35, 18.45], [2.88, 4.2, 30.72], [1.44, 3.23, 30.11], [2.88, 0.17, 30.06], [2.88, 2.09, 29.58], [1.44, 3.68, 28.32], [2.88, 2.61, 27.75], [1.44, 5.55, 27.73], [1.44, 1.56, 27.16], [2.88, 3.16, 25.94], [1.44, 2.1, 25.36], [2.88, 5.03, 25.36], [0.0, 1.04, 24.77], [1.44, 2.66, 23.56], [2.88, 1.59, 22.97], [1.44, 4.54, 23.0], [1.44, 0.54, 22.37], [0.0, 2.16, 21.17], [1.44, 1.12, 20.54], [0.0, 4.03, 20.7], [2.88, 0.04, 20.03]], "relaxed_positions_A": [[0.0, 2.93, 7.68], [1.44, 1.47, 8.52], [0.0, 1.47, 10.2], [1.44, 5.86, 11.05], [0.0, 2.93, 12.74], [1.44, 1.47, 13.58], [0.0, 1.45, 15.28], [1.44, 0.01, 16.14], [0.0, 0.01, 17.9], [1.44, 1.53, 18.56], [0.0, 0.0, 7.68], [1.44, 4.4, 8.52], [0.0, 4.4, 10.2], [1.44, 2.93, 11.05], [0.0, 5.86, 12.74], [1.44, 4.4, 13.58], [0.0, 4.4, 15.28], [1.44, 2.92, 16.11], [0.0, 2.95, 17.82], [1.44, 4.34, 18.43], [2.88, 4.25, 30.7], [1.44, 3.27, 30.09], [2.88, 0.22, 30.04], [2.88, 2.13, 29.56], [1.44, 3.72, 28.3], [2.88, 2.66, 27.73], [1.44, 5.59, 27.7], [1.44, 1.6, 27.14], [2.88, 3.21, 25.92], [1.44, 2.14, 25.34], [2.88, 5.07, 25.34], [0.0, 1.08, 24.75], [1.44, 2.69, 23.54], [2.88, 1.62, 22.94], [1.44, 4.56, 22.98], [1.44, 0.57, 22.36], [0.0, 2.17, 21.14], [1.44, 1.12, 20.51], [0.0, 4.06, 20.68], [2.88, 0.04, 20.02]], "largest_force_eV_per_A": 0.027}, "run_times": ["structure search with the learned potential PET-MAD and D3 (40 atoms): 109 s on 16 vCPUs (AMD EPYC).", "r²SCAN+rVV10 relaxation of a slab in our DFT code, 3 runs (20 to 40 atoms): 19 to 288 s each on 16 vCPUs (AMD EPYC, Intel Xeon).", "r²SCAN+rVV10 single point of a slab in our DFT code, 3 runs (20 to 40 atoms): 19 to 161 s each on 16 vCPUs (AMD EPYC, Intel Xeon)."]}